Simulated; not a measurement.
{"formula": "NaPbB5O9", "space_group": "P2_1/c", "property": "point defect", "of": {"defect": "Pb on Na's site"}, "method": {"name": "r²SCAN supercell at one k-point, searched from several starting structures in PBEsol, corrected for its size, and set against HSE06's band edges", "program": "VASP 6.6.1, with our DFT code for the band edges and the permittivity, and pydefect 0.10.1 for the correction"}, "notes": ["Charges from +3 to −1 were calculated, in a supercell of 128 atoms whose images lie 9.4 Å apart. There, at one mean-value k-point, away from Γ, VASP relaxed 19 defect structures with PBEsol, and then, with r²SCAN, the best at each charge that the defect held. A relaxation stops, often at its first step in the second functional, once it is predicted to gain under 4 meV more in the first or 8 meV in the second, and that gain is counted. One that runs out of steps may have up to 50 meV left. The size correction (after Kumagai and Oba) uses a static permittivity of 6.2 to 10.6 by axis.", "The remaining notes are on the crystal's structure and ground state.", "The gap in r²SCAN is typically 20 to 30% too narrow, by our tests.", "With spin–orbit coupling a gap in r²SCAN is usually too narrow, so it needn't be nearer the real one than the gap without."], "caution": "Some of these results are doubtful; see the notes after them.", "values": {"host_band_gap_eV": 5.95, "stable_charges": [1, 0, -1], "further_charges_may_be_stable": true, "transition_levels": [{"charges": "+1/0", "above_valence_band_eV": 4.54, "below_conduction_band_eV": 1.4}, {"charges": "0/-1", "above_valence_band_eV": 5.07, "below_conduction_band_eV": 0.88}], "formation_energy_with_fermi_level_at_valence_band_top_eV": {"+1": -2.59, "0": 1.95, "-1": 7.02}, "formation_energy_with_fermi_level_in_mid_gap_eV": 0.38, "growth_for_these_energies": {"favours_the_defect": "most", "chemical_potentials_from_elements_at_0_K_eV": {"Pb": 0.0, "Na": -2.11}, "in_equilibrium_with": ["elemental Pb", "solid Pb₂B₂O₅ from the Materials Project", "solid PbB₄O₇ from the Materials Project"]}, "opposite_growth": {"chemical_potentials_from_elements_at_0_K_eV": {"Pb": -2.07, "Na": -3.01}, "in_equilibrium_with": ["O₂ gas at 1000 K and 1 bar", "solid Na₃B₇O₁₂ from the Materials Project", "solid PbB₄O₇ from the Materials Project"], "adds_to_formation_energy_eV": 1.17}, "unpaired_electrons": {"+1": 0, "0": 1, "-1": 0}, "capture_of_a_carrier": {"charge_before": 0, "captures": "hole", "zero_phonon_line_eV": 4.54, "relaxation_energy_eV": 1.23, "mean_phonon_energy_meV": 60, "huang_rhys_factor": null, "classical_barrier_to_nonradiative_capture_eV": 2.22, "emission_peak_if_radiative_eV": 3.31, "emission_width_at_300_K_eV": 0.71}}, "structure": {"cell": {"a": 6.525, "b": 13.067, "c": 8.594, "beta": 104.74}, "sites": [["Na", "4e", 0.0351, 0.0886, 0.3704], ["Pb", "4e", 0.4107, 0.7112, 0.4442], ["B", "4e", 0.0449, 0.1516, 0.8535], ["B", "4e", 0.0806, 0.2455, 0.1178], ["B", "4e", 0.2934, 0.5516, 0.7538], ["B", "4e", 0.3349, 0.1129, 0.7257], ["B", "4e", 0.4105, 0.562, 0.1314], ["O", "4e", 0.0044, 0.6733, 0.4933], ["O", "4e", 0.0107, 0.7436, 0.7556], ["O", "4e", 0.0828, 0.5636, 0.7211], ["O", "4e", 0.2463, 0.1934, 0.6024], ["O", "4e", 0.267, 0.1287, 0.8706], ["O", "4e", 0.2722, 0.0139, 0.6492], ["O", "4e", 0.3334, 0.6526, 0.0731], ["O", "4e", 0.3715, 0.0426, 0.3181], ["O", "4e", 0.4309, 0.6264, 0.7312]], "relaxed_in": "r²SCAN", "starting_structure": "a measured one from the Crystallography Open Database"}, "ground_state": {"method": "r²SCAN", "program": "our DFT code", "energy_above_hull_meV_per_atom": 0, "magnetic_order": "none"}, "notes_on_the_results": {"notes": ["Aligned by the mean electrostatic potential, HSE06's valence-band top lies 0.61 eV below r²SCAN's, and its conduction-band bottom 0.26 eV above r²SCAN's, whose gap is 5.08 eV with the supercell's settings. These values leave out spin–orbit coupling, which narrows the ground state's gap by 0.43 eV. Unless it is said below, a deep level stays put while those edges move, so its depth changes by that edge's shift.", "At a charge of +3, it has 7 O at 2.50 to 2.67 Å and 3 B at 3.01 Å, where Na had 7 O at 2.38 to 2.70 Å and 3 B at 2.84 to 3.00 Å, and one O atom has moved 1.1 Å off its site. At a charge of +1, it has 7 O at 2.45 to 2.67 Å and 2 B at 2.97 Å, where Na had 7 O at 2.38 to 2.70 Å and 2 B at 2.84 to 2.92 Å. At a charge of 0, with one unpaired electron and 70% of the atoms' spin on two Pb, it has 6 O at 2.46 to 2.92 Å and 1 B at 2.83 Å, where Na had 7 O at 2.38 to 2.70 Å and 2 B at 2.84 to 2.92 Å (of which 1 B is now 3.06 Å away and 2 O are now 3.14 to 3.31 Å away), and lies 0.6 Å off the site. At a charge of −1, it has 5 O at 2.50 to 2.81 Å and 2 B at 2.74 to 2.95 Å, where Na had 7 O at 2.38 to 2.70 Å and 3 B at 2.84 to 3.05 Å (of which 1 B is now 3.22 Å away and 3 O are now 3.06 to 3.63 Å away), and lies 0.9 Å off the site, and one O atom has moved 0.8 Å away from the defect's site.", "At a charge of 0 the defect can capture a hole from the valence-band top, which frees 4.54 eV. The atoms then move, by 8.7 amu^½ Å in mass-weighted distance, and give 1.23 eV to phonons, so the emission peaks at 3.31 eV. Of that relaxation, 0.37 eV is the correction for the cell's size, mostly for the ions' polarisation beyond it. The motion and its forces are only those within the cell. By the forces that set off that motion, the phonons' mean energy is 60 meV, and so the Huang–Rhys factor is 21. That makes the band 0.64 eV wide at half its height in the cold, and 0.71 eV at 300 K. The two states' parabolas cross 2.2 eV up, which is the classical barrier to capture without light. Any error in HSE06's gap passes into these energies. Stiff modes rule the phonons' mean energy, and far softer ones the atoms' motion, so that Huang–Rhys factor can't be trusted. The hole is taken from its band's edge, though by this method it first traps itself in this crystal, by 1.08 eV, which would lower the zero-phonon line by as much. In our tests in GaN, this method's emission peaks were 0.15 to 0.9 eV too low.", "Not every starting structure settled in the search for a distortion that traps an electron at a charge of +3, so a lower state at a charge of +2 may have been missed.", "These further numbers aren't settled. At a charge of +2 the search for a trapped electron found one that is bound by 4.75 eV, but its level reached the gap's other edge, where this method can't follow it. With a calculated band mass of 1.9 free-electron masses, a hydrogen-like model would bind the electron at a charge of +2 by roughly 3 eV, though it doesn't hold for so tight an orbit.", "At a charge of +3, but for the move of the valence-band top to HSE06's, holes are bound hardly more deeply than in the perfect crystal, if at all, and may lie on the host. So that charge isn't counted. Whether a charge more positive than +1 is stable isn't known, since that turns on an energy that this method can't give.", "These numbers aren't settled, and are only for information. With the Fermi level at the valence-band top, the formation energy came out at −3.62 eV at a charge of +3. Counted from the valence-band top, the runs put the level (+3/+1) at 0.51 eV.", "O₂ is taken as no richer than at 1000 K and 1 bar, and all else is at 0 K. With the Fermi level less than 2.59 eV above the valence-band top its energy is below zero, so it would form until it had pushed the Fermi level back.", "By this method, the last electron at a charge of −1 is bound hardly more deeply, if at all, than one that traps itself in the perfect crystal, which gains 0.92 eV with its self-interaction avoided. So it may belong or pass to the host, and that charge may not be stable. Only the nearest neighbours are listed, so longer bonds may be left out. In such a compound of Pb, HSE06's gap may be too wide as well as too narrow, and the levels' depths err with it. The edges' error also passes into the formation energies of charged states, and of those with a shallow or localised carrier.", "The remaining notes are on the crystal's structure and ground state.", "The ground state's band edges weren't searched for again with spin–orbit coupling, so its gap with that may be too wide."], "on_the_method": {"known_error": "This sort of defect wasn't checked systematically, but donors' levels deeper than 0.1 eV were 0.4 eV from measured ones on average, and anion vacancies' 0.6 eV; formation energies were 0.5 eV off for Schottky and Frenkel pairs, nearly all in halides, and a like calculation of neutral oxygen vacancies was 0.8 eV off."}}, "run_times": {"this_property": ["Our DFT code, r²SCAN single point (64 atoms, 20 k-points): 11 s on 16 vCPUs (AMD EPYC).", "Our DFT code, HSE06 single point with band energies (64 atoms, 8 k-points, bands at 1 k-point): 4.0 min on 32 vCPUs (AMD EPYC).", "Our DFT code, r²SCAN single point with band energies (64 atoms, 45 k-points, bands at 4 k-points): 17 s on 16 vCPUs (AMD EPYC).", "Our DFT code, r²SCAN DFPT Γ-point phonons, permittivity and Born charges with their ground state (64 atoms, 20 k-points, further k-points of its own for the field's response): 5.8 min on 16 vCPUs (AMD EPYC).", "pydefect, finite-size charge corrections, 27 runs: 2 to 5 s each on 4 vCPUs (AMD EPYC), summing to 86 s.", "Its runs, timed or not, include those on the perfect crystal, and any on an element, but not those behind its hull of competing phases."]}}